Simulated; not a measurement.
{"formula": "AlP", "space_group": "F-43m", "property": "a dopant's or impurity's charge states, levels and formation energy", "of": {"defect": "interstitial N"}, "series": ["Guests between the atoms in AlP (F-43m)", "N between the atoms in different crystals"], "results": {"r²SCAN": {"method": {"name": "r²SCAN supercell at one k-point, searched from several starting structures in PBEsol, corrected for its size, and set against HSE06's band edges, with the energies of the states that are stable or nearly so from a larger supercell of 128 atoms", "program": "VASP 6.6.1 for the supercells and the alignment of the band edges, and our DFT code for the host's permittivities, gap in HSE06 and competing phases, with our own scripts for the search, the relaxations and the size correction", "known_error": "As it's run here, against 10 measured levels of interstitials (all in Si or Ge), this method was 0.08 eV off on average, or 7% of the gap (18% at worst), where guessing mid-gap is 27% off. Any that it didn't find in the gap (2) count as at its edge. That passed our mark. The tests of the method as it's run here weren't blind: the calculation, and our rules for which values count, were refined after results on those cases had been seen, though nothing was fitted to them. Formation energies were checked only for 8 interstitial 3d metals in Si, and were 0.43 eV (16%) from measured ones on average, and mostly too low.", "formation_energies": "They are VASP's, all raised by 0.17 eV, which is our DFT code's difference from it on single points at a charge of 0, each with its own elements. That is because VASP's PAW files here are lighter."}, "values": {"host_band_gap_in_HSE06_eV": 2.28, "stable_charges": [2, 1, 0, -1], "transition_levels": [{"charges": "+2/+1", "above_valence_band_eV": 0.22, "below_conduction_band_eV": 2.06}, {"charges": "+1/0", "above_valence_band_eV": 0.53, "below_conduction_band_eV": 1.75}, {"charges": "0/-1", "above_valence_band_eV": 1.68, "below_conduction_band_eV": 0.61}], "formation_energy_with_fermi_level_at_valence_band_top_eV": {"+3": 3.18, "+2": 2.68, "+1": 2.9, "0": 3.43, "-1": 5.11, "-3": 10.31}, "formation_energy_with_fermi_level_in_mid_gap_eV": 3.43, "growth_for_these_energies": {"favours_the_defect": "most", "chemical_potentials_from_elements_at_0_K_eV": {"N": -1.76}, "in_equilibrium_with": ["elemental P", "solid AlN from the Materials Project"]}, "unpaired_electrons": {"+2": 1, "+1": null, "0": 1, "-1": 0}, "capture_of_a_carrier": {"charge_before": -1, "captures": "hole", "zero_phonon_line_eV": 1.68, "relaxation_energy_eV": 0.54, "mean_phonon_energy_meV": 52, "huang_rhys_factor": 10.3, "classical_barrier_to_nonradiative_capture_eV": 0.6, "emission_peak_if_radiative_eV": 1.14, "emission_width_at_300_K_eV": 0.45}}, "bader_charges": {"method": "Bader's partition of r²SCAN's density in our DFT code, on VASP's structures and spins, in units of e. They are usually much smaller than formal charges.", "by_the_cell's_charge": {"+2": {"guest": -2.1, "nearest_neighbours": [{"element": "Al", "count": 2, "mean_charge": 2.32, "in_the_perfect_crystal": 2.21}, {"element": "P", "count": 1, "mean_charge": 0.2, "in_the_perfect_crystal": -2.21}]}, "+1": {"guest": -2.26, "nearest_neighbours": [{"element": "Al", "count": 2, "mean_charge": 2.29, "in_the_perfect_crystal": 2.21}, {"element": "P", "count": 1, "mean_charge": 0.17, "in_the_perfect_crystal": -2.21}]}, "0": {"guest": -2.27, "nearest_neighbours": [{"element": "Al", "count": 2, "mean_charge": 2.31, "in_the_perfect_crystal": 2.21}, {"element": "P", "count": 1, "mean_charge": -0.21, "in_the_perfect_crystal": -2.21}]}, "−1": {"guest": -2.22, "nearest_neighbours": [{"element": "Al", "count": 2, "mean_charge": 2.31, "in_the_perfect_crystal": 2.21}, {"element": "P", "count": 1, "mean_charge": -0.82, "in_the_perfect_crystal": -2.21}]}}}, "second_code": {"method": "Our DFT code repeated the stable states in r²SCAN as single points on VASP's structures and spins, with its own PAW files and its own energies of the elements. It then searched each for a lower electronic state, with the spin free and the atoms held. The structures, the band edges, any change in a larger supercell and any hydrogen-like estimate are taken from the first calculation, so those aren't checked.", "levels_above_valence_band": {"(+2/+1)": {"VASP_eV": 0.22, "dft_eV": 0.21, "difference_as_percent_of_the_gap": -0.3}, "(+1/0)": {"VASP_eV": 0.53, "dft_eV": 0.54, "difference_as_percent_of_the_gap": 0.4}, "(0/−1)": {"VASP_eV": 1.68, "dft_eV": 1.65, "difference_as_percent_of_the_gap": -1.1}}, "formation_energy_from_the_elements_in_mid_gap": {"dft_eV": 1.67, "difference_as_percent": 11.3}, "search_by_charge": {"+2": "It found no state more than 0.05 eV lower.", "+1": "It found no state more than 0.05 eV lower.", "0": "It found no state more than 0.05 eV lower.", "−1": "It found no state more than 0.05 eV lower."}}, "g0w0": {"method": "Our DFT code ran G₀W₀ from r²SCAN, without spin–orbit coupling, on the host's own cell, with a k-mesh of 4×4×4, and on the defect's closed shells, with the supercell's 54 sites and one k-point. A closed shell's quasiparticle gives the level with the atoms held, and our own code corrects that for the cell's size, taking its charge as a point. VASP's energy of the relaxation that follows is added where an electron leaves, and subtracted where one arrives. A level that takes several electrons at once is the mean of its steps. These levels weren't converged in the cell's size or checked against measurements, and a d or f level can depend strongly on the functional from which G₀W₀ starts.", "host's_gap_eV": 2.67, "levels": {"(+2/+1)": {"r²SCAN's_level_as_percent_of_HSE06's_gap": 10, "doubt": "Our DFT code warned of this quasiparticle, or it mixes several of r²SCAN's orbitals.", "G₀W₀'s_level_above_its_valence_band_eV": 0.26, "as_percent_of_its_gap": 10, "steps": [{"from_charge": 1, "to_charge": 2, "G₀W₀'s_level_with_the_atoms_held_eV": -0.29, "r²SCAN's_relaxation_energy_eV": 0.54, "doubt": "Relaxed from its copy nearest the initial structure, the final state lies 0.05 eV lower in this supercell, so the relaxation energy is unsure by at least that difference.", "change_in_a_larger_supercell_eV": 0.01}]}, "(+1/0)": {"r²SCAN's_level_as_percent_of_HSE06's_gap": 23, "G₀W₀'s_level_above_its_valence_band_eV": 0.65, "as_percent_of_its_gap": 24, "steps": [{"from_charge": 1, "to_charge": 0, "G₀W₀'s_level_with_the_atoms_held_eV": 0.9, "r²SCAN's_relaxation_energy_eV": 0.14, "change_in_a_larger_supercell_eV": -0.1}]}, "(0/−1)": {"r²SCAN's_level_as_percent_of_HSE06's_gap": 73, "G₀W₀'s_level_above_its_valence_band_eV": 1.81, "as_percent_of_its_gap": 68, "steps": [{"from_charge": -1, "to_charge": 0, "G₀W₀'s_level_with_the_atoms_held_eV": 1.2, "r²SCAN's_relaxation_energy_eV": 0.54, "change_in_a_larger_supercell_eV": 0.08}]}}}}, "HSE06": {"method": {"name": "HSE06 supercell at one k-point, with the atoms relaxed from where r²SCAN left them after a search in PBEsol, and corrected for its size, with r²SCAN's changes of energy in a larger supercell of 128 atoms", "program": "Our DFT code, after the semilocal runs in VASP 6.6.1, with our own scripts for the search, the relaxations and the size correction", "known_error": "As it's run here, against 9 measured levels of interstitials (all in Si or Ge), this method was 0.13 eV off on average, or 12% of the gap (28% at worst), where guessing mid-gap is 26% off. Any that it didn't find in the gap (2) count as at its edge. That missed our pass mark, since it lacked over a fifth of the levels. It gave no value for 1 more. The tests of the method as it's run here weren't blind: the calculation, and our rules for which values count, were refined after results on those cases had been seen, though nothing was fitted to them."}, "values": {"host_band_gap_eV": 2.28, "stable_charges": [2, 1, 0, -1], "transition_levels": [{"charges": "+2/+1", "above_valence_band_eV": 0.25, "below_conduction_band_eV": 2.04}, {"charges": "+1/0", "above_valence_band_eV": 0.46, "below_conduction_band_eV": 1.82}, {"charges": "0/-1", "above_valence_band_eV": 1.61, "below_conduction_band_eV": 0.67}], "capture_of_a_carrier": {"charge_before": -1, "captures": "hole", "zero_phonon_line_eV": 1.61, "relaxation_energy_eV": 0.6, "mean_phonon_energy_meV": 54, "huang_rhys_factor": 11.1, "classical_barrier_to_nonradiative_capture_eV": 0.42, "emission_peak_if_radiative_eV": 1.01, "emission_width_at_300_K_eV": 0.48}}}, "DD-RSH-CAM": {"method": {"name": "DD-RSH-CAM supercell at one k-point, with the atoms relaxed from where r²SCAN left them after a search in PBEsol, and corrected for its size, with r²SCAN's changes of energy in a larger supercell of 128 atoms", "program": "Our DFT code, after the semilocal runs in VASP 6.6.1, with our own scripts for the search, the relaxations and the size correction", "known_error": "As it's run here, against 9 measured levels of interstitials (all in Si or Ge), this method was 0.23 eV off on average, or 20% of the gap (54% at worst), and mostly too high, where guessing mid-gap is 26% off. Any that it didn't find in the gap (2) count as at its edge. That missed our pass mark, since it lacked over a fifth of the levels. It gave no value for 1 more. The tests of the method as it's run here weren't blind: the calculation, and our rules for which values count, were refined after results on those cases had been seen, though nothing was fitted to them."}, "values": {"host_band_gap_eV": 2.49, "stable_charges": [2, 1, 0, -1], "transition_levels": [{"charges": "+2/+1", "above_valence_band_eV": 0.39, "below_conduction_band_eV": 2.1}, {"charges": "+1/0", "above_valence_band_eV": 0.59, "below_conduction_band_eV": 1.9}, {"charges": "0/-1", "above_valence_band_eV": 1.75, "below_conduction_band_eV": 0.74}]}}}, "formation_energy_from_the_elements_in_mid_gap": {"about": "The guest comes from its element at 0 K, and any atom that it replaces returns to its own, so no compound limits their chemical potentials. The Fermi level is in the middle of HSE06's gap, and each method has its own lowest charge there. The elements have r²SCAN's structures and magnetic orders in each method, but for weak moments and moves worth under 0.05 eV, and any change that r²SCAN found in a larger supercell is added in each. Unless it's noted otherwise, the r²SCAN and rev-vdW-DF2 values are VASP's, shifted by our DFT code's difference from it on single points in r²SCAN. The HSE06 value comes from the same code and supercells as its levels, with no dispersion forces. The rev-vdW-DF2 value comes from single points in VASP on r²SCAN's structures and spins, at each charge within 0.5 eV of the lowest in r²SCAN. HSE06's and rev-vdW-DF2's formation energies haven't been checked against measurements.", "r²SCAN": {"program": "VASP, shifted towards our DFT code", "charge": 0, "energy_eV": 1.67}, "HSE06": {"program": "our DFT code", "charge": 0, "energy_eV": 1.89, "by_charge_with_fermi_level_at_valence_band_top_eV": {"+2": 1.18, "+1": 1.42, "0": 1.89, "−1": 3.49}}, "rev-vdW-DF2": {"program": "VASP, shifted towards our DFT code", "charge": 0, "energy_eV": 1.67}, "agreement": {"on_the_sign": "they agree", "spread_eV": 0.22, "spread_as_percent_of_the_mean_size": 13}}, "explaining_quantities": {"about": "These are for the first supercell, and the charges that came out stable, except those whose energy is only an estimate. Each functional relaxes from the last one's structure, and stops once it's predicted to gain under 8 meV more (16 in r²SCAN, after its first step), so distances may be a few hundredths of an Å off its own minimum, or still the last one's. One k-point can split bonds that should be equal, by as much as 6% for a soft centre in a narrow gap, and so a splitting of that size doesn't show a real distortion. A guest's move off its site may be false too. Orbitals are Kohn–Sham ones at the supercell's one k-point, which misses the band edges, and count from that functional's own valence-band top with no correction for the cell's charge, so they aren't transition levels. The nearest atoms needn't all be bonded.", "host_band_edges_on_r²SCAN's_structure_with_the_mean_potentials_aligned": {"r²SCAN": {"valence_band_top_eV": 0.0, "conduction_band_bottom_eV": 1.93}, "HSE06": {"valence_band_top_eV": -0.3, "conduction_band_bottom_eV": 1.98}}, "host_static_permittivity_in_r²SCAN_principal_values": [9.5, 9.5, 9.5], "r²SCAN": {"moments_and_shares": "within VASP's atomic spheres", "by_charge": {"+2": {"nearest_atoms_Å": {"P": [1.65, 3.07], "Al": [1.86, 1.89]}, "largest_move_of_a_host_atom_Å": 0.97, "the_cell's_moment_μB": 1, "moment_on_the_guest_μB": 0.27, "highest_filled_orbital": {"eV": -0.12, "percent_on_the_guest": 13}, "lowest_empty_orbital": {"eV": 0.56, "percent_on_the_guest": 39}}, "+1": {"is_settled": false, "nearest_atoms_Å": {"P": [1.62, 3.32], "Al": [1.88, 1.88]}, "largest_move_of_a_host_atom_Å": 0.69, "the_cell's_moment_μB": 0, "highest_filled_orbital": {"eV": -0.05, "percent_on_the_guest": 41}, "lowest_empty_orbital": {"eV": 0.56, "percent_on_the_guest": 14}}, "0": {"nearest_atoms_Å": {"P": [1.66, 3.2], "Al": [1.83, 1.87]}, "largest_move_of_a_host_atom_Å": 0.66, "the_cell's_moment_μB": 1, "moment_on_the_guest_μB": 0.1, "highest_filled_orbital": {"eV": 0.34, "percent_on_the_guest": 45}, "lowest_empty_orbital": {"eV": 1.51, "percent_on_the_guest": 17}}, "-1": {"nearest_atoms_Å": {"P": [1.72, 3.08], "Al": [1.78, 1.88]}, "largest_move_of_a_host_atom_Å": 0.61, "the_cell's_moment_μB": 0, "highest_filled_orbital": {"eV": 0.83, "percent_on_the_guest": 24}, "lowest_empty_orbital": {"eV": 2.61, "percent_on_the_guest": 1}}}}, "HSE06": {"moments_and_shares": "Hirshfeld's and Voronoi's, in our DFT code", "by_charge": {"+2": {"nearest_atoms_Å": {"P": [1.64, 3.05], "Al": [1.86, 1.89]}, "largest_move_of_a_host_atom_Å": 0.97, "the_cell's_moment_μB": 1, "moment_on_the_guest_μB": 0.33, "highest_filled_orbital": {"eV": -0.17, "percent_on_the_guest": 7}, "lowest_empty_orbital": {"eV": 1.05, "percent_on_the_guest": 29}}, "+1": {"nearest_atoms_Å": {"P": [1.61, 3.33], "Al": [1.88, 1.89]}, "largest_move_of_a_host_atom_Å": 0.69, "the_cell's_moment_μB": 0, "highest_filled_orbital": {"eV": -0.18, "percent_on_the_guest": 23}, "lowest_empty_orbital": {"eV": 1.05, "percent_on_the_guest": 10}}, "0": {"nearest_atoms_Å": {"P": [1.65, 3.21], "Al": [1.83, 1.87]}, "largest_move_of_a_host_atom_Å": 0.66, "the_cell's_moment_μB": 1, "moment_on_the_guest_μB": 0.12, "highest_filled_orbital": {"eV": 0.29, "percent_on_the_guest": 10}, "lowest_empty_orbital": {"eV": 1.99, "percent_on_the_guest": 10}}, "-1": {"nearest_atoms_Å": {"P": [1.71, 3.09], "Al": [1.78, 1.87]}, "largest_move_of_a_host_atom_Å": 0.61, "the_cell's_moment_μB": 0, "highest_filled_orbital": {"eV": 0.74, "percent_on_the_guest": 14}, "lowest_empty_orbital": {"eV": 3.0, "percent_on_the_guest": 1}}}}, "DD-RSH-CAM": {"moments_and_shares": "Hirshfeld's and Voronoi's, in our DFT code", "by_charge": {"+2": {"nearest_atoms_Å": {"P": [1.64, 3.05], "Al": [1.86, 1.89]}, "largest_move_of_a_host_atom_Å": 0.97, "the_cell's_moment_μB": 1, "moment_on_the_guest_μB": 0.38, "highest_filled_orbital": {"eV": -0.2, "percent_on_the_guest": 3}, "lowest_empty_orbital": {"eV": 1.38, "percent_on_the_guest": 31}}, "+1": {"nearest_atoms_Å": {"P": [1.61], "Al": [1.88, 1.88, 3.33]}, "largest_move_of_a_host_atom_Å": 0.68, "the_cell's_moment_μB": 0, "highest_filled_orbital": {"eV": -0.22, "percent_on_the_guest": 18}, "lowest_empty_orbital": {"eV": 1.3, "percent_on_the_guest": 9}}, "0": {"nearest_atoms_Å": {"P": [1.65, 3.21], "Al": [1.82, 1.86]}, "largest_move_of_a_host_atom_Å": 0.66, "the_cell's_moment_μB": 1, "moment_on_the_guest_μB": 0.13, "highest_filled_orbital": {"eV": 0.27, "percent_on_the_guest": 10}, "lowest_empty_orbital": {"eV": 2.23, "percent_on_the_guest": 10}}, "-1": {"nearest_atoms_Å": {"P": [1.71, 3.08], "Al": [1.77, 1.87]}, "largest_move_of_a_host_atom_Å": 0.6, "the_cell's_moment_μB": 0, "highest_filled_orbital": {"eV": 0.72, "percent_on_the_guest": 13}, "lowest_empty_orbital": {"eV": 3.21, "percent_on_the_guest": 0}}}}}, "structure": {"host": {"relaxed_in": "r²SCAN", "relaxed_by": "our DFT code", "cell": {"a": 5.478}, "sites": [["Al", "4a", 0, 0, 0], ["P", "4c", 0.25, 0.25, 0.25]], "starting_structure": "a measured one from the Crystallography Open Database"}, "defect_in_r²SCAN": {"supercell_vectors_Å": [[-8.218, 0.0, 8.218], [0.0, 8.218, 8.218], [-8.218, 8.218, 0.0]], "the_16_nearest_atoms_from_the_guest_by_charge_Å": {"+2": [["P", 0.46, 1.51, 0.46], ["Al", -1.24, -0.61, -1.24], ["Al", 1.15, -0.97, 1.14], ["P", 2.03, 1.1, 2.02], ["Al", -1.51, 2.52, 1.5], ["Al", 1.51, 2.52, -1.52], ["P", -2.76, -1.87, 0.01], ["P", 0.01, -1.87, -2.77], ["P", -0.14, -2.02, 2.73], ["P", 2.73, -2.02, -0.15], ["P", -2.6, 0.86, -2.61], ["Al", -1.49, -3.38, 1.33], ["Al", 1.34, -3.37, -1.5], ["P", -2.74, 0.91, 2.68], ["P", 2.69, 0.91, -2.75], ["Al", -1.42, -0.51, 4.05]], "+1, not settled": [["P", 0.0, -1.62, 0.05], ["Al", 1.27, 0.66, -1.22], ["Al", -1.25, 0.66, 1.25], ["P", -0.04, 1.87, -2.74], ["Al", -1.53, -2.55, -1.48], ["P", -2.75, 1.88, -0.05], ["P", 2.77, 1.87, 0.08], ["P", 0.06, 1.87, 2.77], ["Al", 1.55, -2.54, 1.55], ["P", -2.62, -0.86, 2.64], ["Al", -1.39, 3.27, -1.39], ["P", 2.65, -0.86, -2.62], ["Al", 1.41, 3.27, 1.42], ["P", -2.72, -0.94, -2.7], ["P", 2.75, -0.94, 2.76], ["Al", -1.36, 0.43, -4.08]], "0": [["P", 1.63, -0.1, -0.31], ["Al", -0.57, 1.3, 1.15], ["Al", -0.57, -1.18, -1.33], ["P", -1.82, 0.01, 2.63], ["Al", 2.61, -1.45, 1.3], ["P", -1.82, -2.72, -0.09], ["P", -1.77, 2.8, -0.18], ["P", -1.77, 0.1, -2.89], ["Al", 2.57, 1.54, -1.66], ["Al", -3.19, -1.35, 1.27], ["P", 0.92, 2.69, 2.52], ["Al", -3.17, 1.45, -1.53], ["P", 1.02, -2.65, 2.56], ["P", 0.93, -2.58, -2.75], ["P", 1.01, 2.8, -2.89], ["Al", -0.37, -1.31, 3.95]], "-1": [["P", 1.61, -0.16, -0.58], ["Al", -0.47, 1.33, 1.08], ["Al", -0.31, -1.17, -1.43], ["P", -1.74, 0.03, 2.54], ["Al", 2.67, -1.36, 1.06], ["P", -1.66, -2.71, -0.25], ["P", -1.65, 2.83, -0.3], ["P", -1.6, 0.07, -3.01], ["Al", 2.62, 1.53, -1.71], ["Al", -3.03, -1.35, 1.13], ["Al", -3.0, 1.43, -1.67], ["P", 1.07, 2.68, 2.37], ["P", 1.14, -2.63, 2.4], ["Al", -0.25, -1.3, 3.8], ["P", 1.01, -2.7, -2.97], ["Al", -0.25, -4.04, 1.08]]}}}, "notes": {"on all the methods": ["Charges from +3 to −3 were calculated, in a supercell of 54 atoms whose images lie 11.6 Å apart. There, at one mean-value k-point, away from Γ, VASP relaxed 100 defect structures with PBEsol, and then, with r²SCAN, the best at each charge that the defect held. A relaxation stops, often at its first step in the second functional, once it is predicted to gain under 4 meV more in the first or 8 meV in the second (16 after its first step), and that gain is counted. One that runs out of steps may have up to 50 meV left. The size correction (after Kumagai and Oba) uses a static permittivity of 9.5. Of the structures in PBEsol, 48 began from random places, at charges of +2, +1, 0 and −1. Where PBEsol left other forms near the best there, the lowest few were relaxed in r²SCAN too. Last, ten in PBEsol began from the best structure of a nearby charge. That stage, with its finds carried to nearby charges, lowered the first supercell's own state by 0.09 eV at +1. Since the first supercell's size can decide between close structures, two more of them, at charges of 0 and −1, were relaxed in r²SCAN in a larger one too. No clearly lower state came of that.", "Only its likeliest places and some random ones were calculated, so a lower one may have been missed.", "A guest that takes a host atom's site, and leaves that atom between the others, can count as this defect too, but the search often misses such forms. The values aren't compared with those of the two as separate defects, which may cost less.", "Only the nearest neighbours are listed, so longer bonds may be left out.", "Every value leaves out spin–orbit coupling, which in r²SCAN narrows the host's gap by 0.02 eV (1%).", "The host was relaxed with its symmetry kept. On a coarser k-mesh that both codes took, VASP's gap with the supercell's PAW files differs from our DFT code's in HSE06 by +0.004 eV (+0.2%), and in DD-RSH-CAM by +0.014 eV (+0.6%).", "DD-RSH-CAM's share of exact exchange comes from the electronic permittivity in r²SCAN, and wasn't made self-consistent. Fitted to the screening in the random-phase approximation on r²SCAN's bands, its inverse range is 1.23 Å⁻¹.", "The search can still miss a lower structure. In 91 settled defects of a random sample, twelve further random starting structures at each charge that they held lowered the least energy at some Fermi level by over 0.1 eV in 11, in r²SCAN's first supercell. The median of those falls was 0.4 eV (17% of the gap), and the largest 1.9 eV. Counting unstable charges too, 27 of 424 states fell by over 0.1 eV. This record's values include no such further random structures.", "At a charge of +1, the stage with random starts replaced the search's earlier state, for a gain of under 0.5 eV. That earlier state didn't go on to any larger supercell or hybrid, where it could be the lower. ", "To scale any error here, 0.1 eV is 4.4% of this crystal's gap in HSE06. The tests and other runs of ours that the methods' notes cite mostly used earlier builds of the programs."], "on r²SCAN": ["Aligned by the mean electrostatic potential, HSE06's valence-band top lies 0.30 eV below r²SCAN's, and its conduction-band bottom 0.05 eV above r²SCAN's, whose gap is 1.93 eV with the supercell's settings. Unless it is said below, a deep level stays put while those edges move, so its depth changes by that edge's shift.", "With r²SCAN, VASP also relaxed the states that are stable or nearly so in a larger supercell, of 128 atoms whose images lie 15.5 Å apart, and corrected them likewise. That changed their energies by +0.03 eV at +2, +0.04 eV at +1, −0.07 eV at 0 and +0.01 eV at −1. The results include those changes, while the structures and the relaxation that follows a capture are the first cell's. Any other charge takes the change of the nearest one that was repeated. Counting from the valence-band top, the first cell alone gave (+2/+1) at 0.21 eV; (+1/0) at 0.64 eV; (0/−1) at 1.60 eV. A still larger cell might move (+1/0) by up to as much again, either way.", "At a charge of −1, it has 1 P at 1.72 Å and 2 Al at 1.78 to 1.88 Å. At a charge of 0, with one unpaired electron and 55% of the atoms' spin on one P, it has 1 P at 1.66 Å and 2 Al at 1.83 to 1.87 Å. At a charge of +1, it has 1 P at 1.62 Å and 2 Al at 1.88 Å. At a charge of +2, with one unpaired electron and 46% of the atoms' spin on one N, it has 1 P at 1.65 Å and 2 Al at 1.86 to 1.89 Å, and 2 P atoms have moved 1.0 Å off their sites, and two P have formed a bond of 2.25 Å.", "At a charge of −3 it or the atoms near it can rearrange, but the best such structure that was found misses being stable by 0.64 eV where it comes nearest: it has 4 Al at 1.90 Å.", "From its element at 0 K, whatever else that would form, it costs 1.76 eV less.", "At a charge of −1 the defect can capture a hole from the valence-band top, which frees 1.68 eV. The atoms then move, by 2.4 amu^½ Å in mass-weighted distance, and give 0.54 eV to phonons, so the emission peaks at 1.14 eV. Of that relaxation, 0.07 eV is the correction for the cell's size, mostly for the ions' polarisation beyond it. The motion and its forces are only those within the cell. By the forces that set off that motion, the phonons' mean energy is 52 meV, and so the Huang–Rhys factor is 10. That makes the band 0.39 eV wide at half its height in the cold, and 0.45 eV at 300 K. The two states' parabolas cross 0.60 eV up, which is the classical barrier to capture without light. Any error in HSE06's gap passes into these energies. Stiff modes rule the phonons' mean energy, so the Huang–Rhys factor is a lower bound. In our tests of an earlier version of this method in GaN, emission peaks were 0.15 to 0.9 eV too low, or 4 to 26% of its gap.", "The spin isn't settled, since in the first supercell, with two unpaired electrons the charge of +1 lies only about 0.14 eV higher than with none. That near the valence-band top, and at so high a charge, (+2/+1) may not lie in the gap at all, given the error of the correction for the cell's size.", "With the Fermi level at the valence-band top, the formation energy is 8.49 eV at a charge of −2. By these runs that charge is never stable, and in a larger cell the defect may not keep it.", "N₂ is taken as no richer than at 1000 K and 1 bar, and all else is at 0 K.", "At a charge of +3, where it isn't stable, the last carriers may be the band's own, which only so small a cell holds near the defect. The size correction reaches 1.7 eV in the first supercell, so the energy at a charge of +3 and −3 is less sure. The level (+2/+1) lies inside r²SCAN's own valence band, and would leave the gap if it moved with that edge to HSE06's.", "The chemical potentials rest on energies at 0 K in r²SCAN, by our DFT code, of the elements, the host and any competing phases, each relaxed within its symmetry and searched for lower magnetic states in small cells. Those phases were picked from lists of known and predicted crystals by earlier calculations and learned potentials' estimates, so one may have been missed. Unmeasured cells that seem to be only the host with a little of the guest weren't counted."], "on HSE06": ["Our DFT code then relaxed the perfect cell and eight of the defect's structures in HSE06, on the same lattice. The perfect cell's atoms hardly moved. The valence-band top is the perfect cell's highest level, moved by HSE06's step from its k-point to the true top, and the gap of 2.3 eV is HSE06's by our DFT code.", "At each structure's end our DFT code searched for a lower electronic state, with the net spin free. The atoms were held in that search, so it can miss a state that is lower only once they have moved. For the states that count it found none more than 0.03 eV lower.", "With r²SCAN, VASP also relaxed the states that are stable or nearly so in a larger supercell, of 128 atoms whose images lie 15.5 Å apart, and corrected them likewise. That changed their energies by +0.03 eV at +2, +0.04 eV at +1, −0.07 eV at 0 and +0.01 eV at −1. HSE06 wasn't run in that cell, and its energies at those charges are given the same changes. A still larger cell might move a level by up to as much again, either way. Any other charge takes the change of the nearest one that was repeated.", "As the Fermi level rises through the gap, the defect's charge goes from +2 to +1, then 0, then −1. (+2/+1) lies 0.25 eV above the valence-band top and 2.04 eV below the conduction-band bottom. (+1/0) lies 0.46 eV above the valence-band top and 1.82 eV below the conduction-band bottom. (0/−1) lies 1.61 eV above the valence-band top and 0.67 eV below the conduction-band bottom.", "Counting from the valence-band top, the study from r²SCAN's energies, in the same gap, has (+2/+1) at 0.22 eV; (+1/0) at 0.53 eV; (0/−1) at 1.68 eV.", "At a charge of −1, it has 1 P at 1.71 Å and 2 Al at 1.78 to 1.87 Å. At a charge of 0, with one unpaired electron and 52% of the atoms' spin on one P, it has 1 P at 1.65 Å and 2 Al at 1.83 to 1.87 Å. At a charge of +1, it has 1 P at 1.61 Å and 2 Al at 1.89 Å. At a charge of +2, with one unpaired electron and 54% of the atoms' spin on one N and one P, it has 1 P at 1.64 Å and 2 Al at 1.86 to 1.89 Å, and 2 P atoms have moved 1.0 Å off their sites, and two P have formed a bond of 2.24 Å.", "At a charge of −3 it can rearrange, but the best such structure that was found misses being stable by 0.60 eV where it comes nearest: it has 4 Al at 1.89 Å.", "The defect's own relaxation in HSE06 gained 0.03 eV at +3, 0.01 eV at +2, 0.01 eV at +1, 0.01 eV at 0, 0.01 eV at −1, 0.08 eV at −2 and 0.00 eV at −3.", "At a charge of −1 the defect can capture a hole from the valence-band top, which frees 1.61 eV. The atoms then move, by 2.5 amu^½ Å in mass-weighted distance, and give 0.60 eV to phonons, so the emission peaks at 1.01 eV. Of that relaxation, 0.07 eV is the correction for the cell's size, mostly for the ions' polarisation beyond it. The motion and its forces are only those within the cell. By the forces that set off that motion, the phonons' mean energy is 54 meV, and so the Huang–Rhys factor is 11. That makes the band 0.42 eV wide at half its height in the cold, and 0.48 eV at 300 K. The two states' parabolas cross 0.42 eV up, which is the classical barrier to capture without light. Any error in HSE06's gap passes into these energies. Stiff modes rule the phonons' mean energy, so the Huang–Rhys factor is a lower bound. This hybrid's light, as it's calculated here, wasn't checked against measurement.", "That near the valence-band top, and at so high a charge, (+2/+1) may not lie in the gap at all, given the error of the correction for the cell's size.", "The charge +1 is stable by only 0.11 eV, which is within this method's error, so it may not be stable at all.", "The search can miss holes that are trapped on separate anions, and the hybrid was given a further start for them only where its notes say so, on one choice of atoms. So a state with several holes may lie lower than any here, by some tenths of an eV or more, which would move or add levels on the valence band's side."], "on DD-RSH-CAM": ["Our DFT code then relaxed the perfect cell and eight of the defect's structures in DD-RSH-CAM, on the same lattice. The perfect cell's atoms hardly moved. The valence-band top is the perfect cell's highest level, moved by DD-RSH-CAM's step from its k-point to the true top, and the gap of 2.5 eV is DD-RSH-CAM's by our DFT code. DD-RSH-CAM's share of exact exchange falls from 100% at short range to 14% at long range, which is the inverse of the crystal's electronic permittivity, and is half way between at 0.4 Å.", "At each structure's end our DFT code searched for a lower electronic state, with the net spin free. The atoms were held in that search, so it can miss a state that is lower only once they have moved. For the states that count it found none more than 0.03 eV lower.", "With r²SCAN, VASP also relaxed the states that are stable or nearly so in a larger supercell, of 128 atoms whose images lie 15.5 Å apart, and corrected them likewise. That changed their energies by +0.03 eV at +2, +0.04 eV at +1, −0.07 eV at 0 and +0.01 eV at −1. DD-RSH-CAM wasn't run in that cell, and its energies at those charges are given the same changes. A still larger cell might move a level by up to as much again, either way. Any other charge takes the change of the nearest one that was repeated.", "Counting from the valence-band top, the study from r²SCAN's energies, in HSE06's gap of 2.3 eV, has (+2/+1) at 0.22 eV; (+1/0) at 0.53 eV; (0/−1) at 1.68 eV.", "At a charge of −1, it has 1 P at 1.71 Å and 2 Al at 1.77 to 1.87 Å. At a charge of 0, with one unpaired electron and 52% of the atoms' spin on one P, it has 1 P at 1.65 Å and 2 Al at 1.82 to 1.86 Å. At a charge of +1, it has 1 P at 1.61 Å and 2 Al at 1.88 Å. At a charge of +2, with one unpaired electron and 57% of the atoms' spin on one N and one P, it has 1 P at 1.64 Å and 2 Al at 1.86 to 1.89 Å, and 2 P atoms have moved 1.0 Å off their sites, and two P have formed a bond of 2.24 Å.", "At a charge of −3 it can rearrange, but the best such structure that was found misses being stable by 0.44 eV where it comes nearest: it has 4 Al at 1.89 Å.", "The defect's own relaxation in DD-RSH-CAM gained 0.04 eV at +3, 0.01 eV at +2, 0.02 eV at +1, 0.02 eV at 0, 0.02 eV at −1, 0.09 eV at −2 and 0.01 eV at −3.", "Of that relaxation, 0.07 eV is the correction for the cell's size, mostly for the ions' polarisation beyond it. The motion and its forces are only those within the cell. By the forces that set off that motion, the phonons' mean energy is 55 meV, and so the Huang–Rhys factor is 11. That makes the band 0.43 eV wide at half its height in the cold, and 0.49 eV at 300 K. The two states' parabolas cross 0.52 eV up, which is the classical barrier to capture without light. Any error in DD-RSH-CAM's gap passes into these energies. Stiff modes rule the phonons' mean energy, so the Huang–Rhys factor is a lower bound. This hybrid's light, as it's calculated here, wasn't checked against measurement.", "The charge +1 is stable by only 0.10 eV, which is within this method's error, so it may not be stable at all.", "The search can miss holes that are trapped on separate anions, and the hybrid was given a further start for them only where its notes say so, on one choice of atoms. So a state with several holes may lie lower than any here, by some tenths of an eV or more, which would move or add levels on the valence band's side."]}, "run_times": ["HSE06 single point, with a search for lower states, in our DFT code, 2 runs (54 to 55 atoms): 127 to 252 s each on 8 vCPUs (AMD EPYC).", "HSE06 relaxation, with a search for lower states, in our DFT code, 9 runs (54 to 55 atoms): 41 to 1,051 s each on 8 vCPUs (AMD EPYC, Intel Xeon).", "HSE06 band edges of the host in our DFT code (2 atoms): 8 s on 16 vCPUs (Intel Xeon).", "DD-RSH-CAM single point, with a search for lower states, in our DFT code, 2 runs (54 to 55 atoms): 148 to 267 s each on 8 vCPUs (AMD EPYC).", "DD-RSH-CAM relaxation, with a search for lower states, in our DFT code, 9 runs (54 to 55 atoms): 134 to 1,225 s each on 8 vCPUs (AMD EPYC, Intel Xeon).", "DD-RSH-CAM band edges of the host in our DFT code (2 atoms): 17 s on 16 vCPUs (Intel Xeon).", "HSE06 single point of a reference in our DFT code (2 atoms): 8 s on 8 vCPUs (AMD EPYC).", "r²SCAN single point, with a search for lower states, in our DFT code, 5 runs (54 to 55 atoms): 34 to 98 s each on 8 vCPUs (AMD EPYC, Intel Xeon).", "r²SCAN single point of a reference in our DFT code (2 atoms): 3 s on 8 vCPUs (AMD EPYC).", "G₀W₀ of the host in our DFT code (2 atoms): 11 s on 16 vCPUs (Intel Xeon).", "G₀W₀ of a doped supercell in our DFT code, 2 runs (55 atoms): 43 to 46 s each on 16 vCPUs (AMD EPYC)."]}